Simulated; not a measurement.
{"formula": "HfCoSb", "space_group": "F-43m", "property": "point defect", "of": {"defect": "Ge on Sb's site"}, "method": {"name": "HSE06 supercell at one k-point, with the atoms held where r²SCAN left them after a search in PBEsol, and corrected for its size", "program": "VASP 6.6.1, with our DFT code for the band gap and the permittivities, and pydefect 0.10.1 for the correction"}, "notes": ["Charges from +1 to −1 were calculated, in a supercell of 48 atoms whose images lie 10.4 Å apart. There, at one mean-value k-point, away from Γ, VASP relaxed eight defect structures with PBEsol, and then, with r²SCAN, the best at each charge that the defect held. A relaxation stops, often at its first step in the second functional, once it is predicted to gain under 4 meV more in the first or 8 meV in the second, and that gain is counted. One that runs out of steps may have up to 50 meV left. The size correction (after Kumagai and Oba) uses a static permittivity of 24.", "Only the nearest neighbours are listed, so longer bonds may be left out.", "HSE06 may make the gap of a non-magnetic compound of Co far too wide, as it does pyrite's by over 1 eV, so levels may lie nearer one edge or both than is given.", "The remaining notes are on the crystal's structure and ground state.", "The gap in r²SCAN is typically 20 to 30% too narrow, by our tests."], "caution": "Some of these results are doubtful; see the notes after them.", "values": {"host_band_gap_eV": 1.48}, "structure": {"cell": {"a": 6.028}, "sites": [["Hf", "4a", 0, 0, 0], ["Co", "4c", 0.25, 0.25, 0.25], ["Sb", "4b", 0.5, 0.5, 0.5]], "relaxed_in": "r²SCAN", "starting_structure": "a calculated one from the Open Quantum Materials Database"}, "ground_state": {"method": "r²SCAN", "program": "our DFT code", "energy_above_hull_meV_per_atom": 0, "magnetic_order": "none"}, "notes_on_the_results": {"notes": ["VASP then ran HSE06 on two of the defect's structures and on the perfect cell, with the atoms held. Those are the states that were stable in r²SCAN or might become so, and the hybrid hasn't tested any other charge. The valence-band top is the perfect cell's highest level, moved by r²SCAN's step from its k-point to the true top, and the gap of 1.5 eV is HSE06's by our DFT code. These values leave out spin–orbit coupling, which narrows the ground state's gap by 0.03 eV.", "In a hybrid, at least one of this crystal's defects came out stable throughout the gap with its spin spread over many atoms. So the host's own atoms probably take moments in any cell that has spin, which then lies far too low beside those that were run without it. No charge or level here is settled.", "As the Fermi level rises through the gap, the defect's charge seems to go from 0 to −1. (0/−1) isn't settled, and came out 0.59 eV above the valence-band top and 0.89 eV below the conduction-band bottom. No positive state was found to be stable in the gap.", "Counting from the valence-band top, the study from r²SCAN's energies, in the same gap, has (0/−1) shallow, about 0.027 eV from the valence-band top by a hydrogen-like model.", "At a charge of −1, it has 4 Co at 2.59 Å and 6 Hf at 2.94 Å, where Sb had 4 Co at 2.61 Å and 6 Hf at 3.01 Å. At a charge of 0, with one unpaired electron and 62% of the atoms' spin on one Co, it has 4 Co at 2.59 Å and 6 Hf at 2.94 Å, where Sb had 4 Co at 2.61 Å and 6 Hf at 3.01 Å.", "At a charge of 0, HSE06 leaves a force of 0.8 eV/Å, net of any in the perfect cell, on an atom, so that state might gain up to some tenths of an eV by relaxing."], "on_the_method": {"known_error": "Only two deep acceptors' levels were checked, which were 0.06 and 0.13 eV deeper than measured."}}, "run_times": {"this_property": ["Our DFT code, r²SCAN single point (3 atoms, 6×6×6 k-mesh): 4 s on 4 vCPUs (Intel Xeon).", "Our DFT code, HSE06 single point with band energies (3 atoms, 7×7×7 k-mesh, bands at 4 k-points): 31 s on 16 vCPUs (Intel Xeon).", "Our DFT code, r²SCAN single point with band energies (3 atoms, 7×7×7 k-mesh, bands at 4 k-points): 3 s on 4 vCPUs (Intel Xeon).", "Our DFT code, r²SCAN DFPT Γ-point phonons, permittivity and Born charges with their ground state (3 atoms, 7×7×7 k-mesh, further k-points of its own for the field's response): 13 s on 4 vCPUs (AMD EPYC).", "pydefect, finite-size charge corrections, 8 runs: 1 to 4 s each on 4 vCPUs, summing to 18 s.", "Its runs, timed or not, include those on the perfect crystal, and the semilocal search for the defect's structures."]}}